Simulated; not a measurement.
{"formula": "NaTl2CeI6", "space_group": "R3", "property": "effective masses", "method": {"name": "r²SCAN+U without spin–orbit coupling or phonons, as the bare bands' conductivity masses, averaged over each edge's carriers at 300 K", "program": "The DFT code and BoltzTraP2 26.3.1"}, "notes": ["A carrier's mass is the harmonic mean over directions.", "The distance to the next band is the least at one k-point, among the states within 0.1 eV of the edge.", "A density-of-states mass is that of one band with both spins which would hold as many carriers.", "Spin–orbit coupling on its heavy atoms can change the masses markedly.", "The moments are held in their order, which a real crystal may have lost at 300 K. Another order, even of nearly the same energy, can halve or double a heavy mass.", "Values are capped at 50 mₑ. A heavier mass is only rough, and the interpolation's noise can make it far too light.", "These masses can depend strongly on the U, and with the same U two codes differed by a quarter in one of our tests. Real carriers in such a crystal may hop as small polarons, which are left out.", "Coordinates of k are in the reciprocal axes of the conventional cell.", "The remaining notes are on the crystal's structure and ground state.", "In our tests on UO₂, CeO₂ and CeF₃, the gap in r²SCAN+U was about 1 to 3 eV too narrow (against the measured gaps in Chen and Kaltsoyannis, J. Phys. Chem. C 126, 11426, 2022; Lukens et al., Chemical Science, 2023; and Itoh et al., Journal of Luminescence, 2009).", "r²SCAN+U can choose the wrong magnetic order, or give one to a crystal that really has none."], "caution": "Some of these results are doubtful; see the notes after them.", "structure": {"cell": {"a": 8.524, "c": 21.623}, "sites": [["Na", "3a", 0, 0, 0], ["Tl", "3a", 0, 0, 0.2043], ["Tl", "3a", 0, 0, 0.7098], ["Ce", "3a", 0, 0, 0.5041], ["I", "9b", 0.004, 0.3987, 0.7587], ["I", "9b", 0.0182, 0.6201, 0.2598]], "relaxed_in": "r²SCAN+U (U = 1 eV on Ce)", "starting_structure": "a calculated one from the Alexandria database"}, "values": {"electron_mass_mₑ": "over 50", "electron_masses_by_direction_mₑ": {"in the ab plane": "over 50", "along c": "over 50"}, "electron_density_of_states_mass_mₑ": 21, "effective_density_of_conduction_states_at_300_K_per_cm3": 2.3e+21, "conduction_bottom_at": "zone-boundary point k = (0.5, 0, 0.5)", "distance_to_the_next_conduction_band_of_its_spin_eV": 0.0, "distance_to_the_conduction_bottom_of_the_other_spin_eV": 0.89, "hole_mass_mₑ": "over 50", "hole_masses_by_direction_mₑ": {"in the ab plane": "over 50", "along c": "over 50"}, "hole_density_of_states_mass_mₑ": 19, "effective_density_of_valence_states_at_300_K_per_cm3": 2.1e+21, "valence_top_at": "Γ", "distance_to_the_next_valence_band_of_its_spin_eV": 0.32, "distance_to_the_valence_top_of_the_other_spin_eV": 0.32}, "ground_state": {"method": "r²SCAN+U", "program": "dft", "energy_above_hull_meV_per_atom": 31, "magnetic_order": "ferromagnetic", "kind_of_order_is_decided_in_this_method": false}, "notes_on_the_results": {"notes": ["Electrons, whose edge lies at the zone-boundary point k = (0.5, 0, 0.5): 130 mₑ in the ab plane and 83 along c, with a harmonic mean of 110. Their density-of-states mass, that of one band with both spins which would hold as many carriers as all their valleys do, is 20.5 mₑ. At the edge's own wavevector, the next band of its spin lies 0.04 eV higher. Among the states within 0.1 eV of the edge, that vertical distance falls to zero. The other spin's edge lies about 0.89 eV higher.", "The valence band comes within 0.02 eV of its top at the zone-boundary point k = (0.5, 0, 0.5) too.", "Holes, whose edge lies at Γ: 66000 mₑ in the ab plane and 24000 along c, with a harmonic mean of 42000. Their band comes within 0.02 eV of that edge at the zone-boundary point k = (0.5, 0, 0.5), where the gap counts as direct. Their density-of-states mass, that of one band with both spins which would hold as many carriers as all their valleys do, is 19.2 mₑ. At the edge's own wavevector, the next band of its spin lies 0.32 eV lower. Among the states within 0.1 eV of the edge, that vertical distance is no smaller. The other spin's edge lies about 0.32 eV lower.", "HSE06 puts a band edge in another valley, so the masses may differ from these.", "HSE06 puts the valence top in the other spin, so the holes' masses may differ from these.", "The gap of these bands, 2.10 eV, is well under HSE06's, 3.88, so their edges may be other states than the real ones, or have other shapes.", "The conduction band may be cerium's 4f, which r²SCAN misplaces.", "The interpolation failed our checks on a uniform k-mesh of 125 points, so these masses are from one of 343, with any finer points near the band edges.", "The remaining notes are on the crystal's structure and ground state.", "The magnetic order is undecided, since the lowest states are too close to rank with confidence. The spins lie 8.5 Å or more apart and hardly couple, so they would be paramagnetic at all but the lowest temperatures."], "on_the_method": {"known_error": "We have no test on magnets or on bands as narrow as its electrons' and holes', whose masses depend strongly on the functional and the U, and whose real carriers often hop as small polarons."}}, "run_times": {"this_property": ["r²SCAN+U single point with band energies, 8 runs (10 atoms, 98 k-points, spin-polarised): from 25 s (bands at 23 k-points) to 8.2 min (bands at 320 k-points) on 16 vCPUs, summing to 28 min.", "BoltzTraP2, band interpolation and Boltzmann transport, 2 runs (10 atoms, 8 bands): 3 s (60 irreducible k-points) and 3 s (161 irreducible k-points) on 4 vCPUs.", "Together these used 7.6 vCPU-hours."]}}